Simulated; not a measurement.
{"formula": "La2ScAlO6", "space_group": "P2_1/c", "property": "point defect", "of": {"defect": "Sc vacancy"}, "method": {"name": "r²SCAN supercell at one k-point, searched from several starting structures in PBEsol, corrected for its size, and set against HSE06's band edges", "program": "VASP 6.6.1, with our DFT code for the band edges and the permittivity, and pydefect 0.10.1 for the correction"}, "notes": ["Charges from +3 to −3 were calculated, in a supercell of 80 atoms whose images lie 11.1 Å apart. There, at one mean-value k-point, away from Γ, VASP relaxed 57 defect structures with PBEsol, and then, with r²SCAN, the best at each charge that the defect held. A relaxation stops, often at its first step in the second functional, once it is predicted to gain under 4 meV more in the first or 8 meV in the second, and that gain is counted. One that runs out of steps may have up to 50 meV left. The size correction (after Kumagai and Oba) uses a static permittivity of 26 to 30 by axis.", "The remaining notes are on the crystal's structure and ground state.", "The gap in r²SCAN is typically 20 to 30% too narrow, by our tests."], "caution": "Some of these results are doubtful; see the notes after them.", "structure": {"cell": {"a": 5.555, "b": 5.548, "c": 9.593, "beta": 125.12}, "sites": [["La", "4e", 0.257, 0.0227, 0.7509], ["Sc", "2a", 0, 0, 0], ["Al", "2d", 0.5, 0, 0.5], ["O", "4e", 0.1869, 0.0118, 0.2605], ["O", "4e", 0.2743, 0.7136, 0.0391], ["O", "4e", 0.3273, 0.2322, 0.0394]], "relaxed_in": "r²SCAN", "starting_structure": "a calculated one from the Alexandria database"}, "values": {"host_band_gap_eV": 5.91, "stable_charges": [1, -3], "further_charges_may_be_stable": true, "transition_levels": [{"charges": "+1/-3", "above_valence_band_eV": 1.18, "below_conduction_band_eV": 4.73}], "formation_energy_with_fermi_level_at_valence_band_top_eV": {"+1": 3.71, "-1": 6.22, "-3": 8.43}, "formation_energy_with_fermi_level_in_mid_gap_eV": -0.43, "growth_for_these_energies": {"favours_the_defect": "most", "chemical_potentials_from_elements_at_0_K_eV": {"Sc": -8.31}, "in_equilibrium_with": ["the phases into which the crystal would decompose, in its place", "O₂ gas at 1000 K and 1 bar", "solid LaScO₃ from the Materials Project", "solid La₂O₃ from the Materials Project"]}, "opposite_growth": {"chemical_potentials_from_elements_at_0_K_eV": {"Sc": -1.32}, "in_equilibrium_with": ["the phases into which the crystal would decompose, in its place", "solid LaAlO₃ from the Materials Project", "solid LaScO₃ from the Materials Project", "solid LaAl₃ from the Materials Project", "solid Sc₂O₃ from the Materials Project"], "adds_to_formation_energy_eV": 6.99}}, "ground_state": {"method": "r²SCAN", "program": "our DFT code", "energy_above_hull_meV_per_atom": 17, "magnetic_order": "none"}, "notes_on_the_results": {"notes": ["Aligned by the mean electrostatic potential, HSE06's valence-band top lies 0.74 eV below r²SCAN's, and its conduction-band bottom 0.29 eV above r²SCAN's, whose gap is 4.88 eV with the supercell's settings. Unless it is said below, a deep level stays put while those edges move, so its depth changes by that edge's shift.", "The level (+1/−3) is where those two charges cross, but the charge 0 may be stable between them, since its hole might trap itself in so polar a crystal, and no distortion that would trap it was calculated. The charge of +1 may not be stable at all, since the state at a charge of 0 may lie lower.", "At a charge of −3, its 6 nearest O (at first 2.08 Å away) move about 0.1 Å outwards. At a charge of +1, one O atom nearby moves 1.6 Å towards the site, and then has 2 O at 1.45 to 1.49 Å.", "At a charge of −1 it or the atoms near it can rearrange, but the best such structure that was found misses being stable by 0.15 eV where it comes nearest: one O atom nearby moves 1.0 Å, and then has 1 O at 1.51 Å.", "These energies put the crystal 17 meV per atom above its competing phases of other formulas, which is within the functional's error, so it is taken as level with them, which narrows the chemical potentials' range or fixes them.", "The following capture's numbers are only for information, and aren't settled, since one of its two states is never stable. At a charge of −2 the defect can capture an electron from the conduction-band bottom, which frees 4.74 eV. The atoms then move, by 3.7 amu^½ Å in mass-weighted distance, and give 1.27 eV to phonons, so the emission peaks at 3.47 eV. Of that relaxation, 0.39 eV is the correction for the cell's size, mostly for the ions' polarisation beyond it. The motion and its forces are only those within the cell. By the forces that set off that motion, the phonons' mean energy is 54 meV, and so the Huang–Rhys factor is 24. That makes the band 0.61 eV wide at half its height in the cold, and 0.70 eV at 300 K. The two states' parabolas cross 2.4 eV up, which is the classical barrier to capture without light. Any error in HSE06's gap passes into these energies. This capture is at the level (−2/−3), 1.16 eV above the valence-band top and 4.74 eV below the conduction-band bottom. That isn't among the levels above, since the state at a charge of −2 misses being stable by 0.02 eV where it comes nearest. In that state the hole traps itself. 59% of its orbital is on one O, with 24% on another O nearby. The first O's bond to Al, of 1.86 Å, lengthens by 0.02 Å, and its 4 bonds to La, of 2.29 to 3.01 Å, lengthen by between 0.03 and 0.29 Å.", "At a charge of +2 and +1 at least one starting structure didn't settle, or rearranged the whole cell, and is left out. At a charge of −1 or above, the vacancy's holes can bond the anions around it in many ways. So further starting structures brought those anions together, or moved one towards the empty site. The most promising new structures, if any, were also relaxed in r²SCAN, and count where it finds them clearly lower. A still lower one isn't ruled out. Much of the conduction-band bottom lies on La, whose 4f levels r²SCAN misplaces, so the defect's levels are less sure than usual.", "These further numbers aren't settled. States at a charge of +3 and 0 aren't counted, since this method can't put a further, loosely held hole on the same footing as the trapped first one. If they are counted, then by r²SCAN's own states, at +3, +2, +1, 0, −1, −2 and −3, without the trapped one, (+3/+1) lies 0.52 eV above the valence-band top, the metastable (0/−1) lies 1.10 eV above the valence-band top and (+1/−3) lies 1.18 eV above the valence-band top.", "With the Fermi level at the valence-band top, the formation energy is 7.27 eV at a charge of −2. By these runs that charge is never stable.", "O₂ is taken as no richer than at 1000 K and 1 bar, and all else is at 0 K. With the Fermi level less than 3.10 eV below the conduction-band bottom its energy is below zero, so it would form until it had pushed the Fermi level back.", "Only the nearest neighbours are listed, so longer bonds may be left out. HSE06 often makes so wide a gap too narrow, by a few tenths of an eV or, in the widest, by over 2 eV, so levels may lie further from one edge or both than is given, and one just inside the true gap may be missed. The edges' error also passes into the formation energies of charged states, and of those with a shallow or localised carrier."], "on_the_method": {"known_error": "This sort of defect wasn't checked systematically, but donors' levels deeper than 0.1 eV were 0.4 eV from measured ones on average, and anion vacancies' 0.6 eV; formation energies were 0.5 eV off for Schottky and Frenkel pairs, nearly all in halides, and a like calculation of neutral oxygen vacancies was 0.8 eV off."}}, "run_times": {"this_property": ["Our DFT code, r²SCAN single point (20 atoms, 36 k-points): 9 s on 4 vCPUs (Intel Xeon).", "Our DFT code, HSE06 single point with band energies (20 atoms, 24 k-points, bands at 4 k-points): 1.7 min on 16 vCPUs (AMD EPYC).", "Our DFT code, r²SCAN single point with band energies (20 atoms, 72 k-points, bands at 4 k-points): 17 s on 4 vCPUs (Intel Xeon).", "Our DFT code, r²SCAN DFPT Γ-point phonons, permittivity and Born charges with their ground state (20 atoms, 36 k-points, further k-points of its own for the field's response): 44 s on 16 vCPUs (AMD EPYC).", "pydefect, finite-size charge corrections, 68 runs: 1 to 4 s each on 4 vCPUs, summing to 2.8 min.", "Its runs, timed or not, include those on the perfect crystal, and any on an element, but not those behind its hull of competing phases."]}}